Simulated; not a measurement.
{"formula": "C7H16N2O4", "space_group": "P2_1", "property": "Bader charges", "method": {"name": "r²SCAN+rVV10, with Bader's analysis of the density", "program": "our DFT code", "known_error": "In our tests on over 100 crystals, our DFT code's and VASP's mean charges of an element differed by 0.01 e in the median, and by about 0.3 e at most, in perchlorates, where our DFT code's match a calculation with all the electrons."}, "notes": ["Sites are numbered by element in the order of the structure's list, and are given only where an element's atoms differ by 0.05 e or more.", "A Bader charge is not an oxidation state: in a salt it's usually smaller, and in an alloy it also counts how the atoms share the space.", "Our own script averages the atoms' charges, and gives any maximum of the density on a bond between two like atoms of a non-metal or metalloid to those atoms.", "The remaining notes are on the crystal's structure and ground state.", "In a crystal of molecules, the gap in r²SCAN+rVV10 was typically 35 to 45% narrower than by G₀W₀ in our tests."], "caution": "The crystal's structure or ground state is in some doubt; see the notes after the results.", "structure": {"cell": {"a": 7.747, "b": 7.098, "c": 8.747, "beta": 110.85}, "sites": [["C", "2a", 0.0099, 0, 0.2274], ["C", "2a", 0.1418, 0.7336, 0.4121], ["C", "2a", 0.1334, 0.0909, 0.1433], ["C", "2a", 0.1642, 0.5229, 0.4233], ["C", "2a", 0.1947, 0.5324, 0.8774], ["C", "2a", 0.3377, 0.0771, 0.2434], ["C", "2a", 0.4875, 0.083, 0.7222], ["H", "2a", -0.0036, 0.7075, 0.1689], ["H", "2a", 0.0367, 0.0723, 0.3441], ["H", "2a", 0.0483, 0.4619, 0.4499], ["H", "2a", 0.0946, 0.2393, 0.1249], ["H", "2a", 0.1642, 0.4616, 0.3091], ["H", "2a", 0.1485, 0.8928, -0.0178], ["H", "2a", 0.2915, 0.4891, 0.5239], ["H", "2a", 0.2944, 0.9292, 0.7834], ["H", "2a", 0.3984, 0.176, 0.6283], ["H", "2a", 0.3336, 0.1474, 0.8664], ["H", "2a", 0.3684, 0.1475, 0.3612], ["H", "2a", 0.3815, 0.9309, 0.2675], ["H", "2a", 0.419, 0.1436, 0.1788], ["H", "2a", 0.3844, 0.6532, 0.2069], ["H", "2a", 0.5141, -0.0434, 0.6646], ["H", "2a", 0.4901, 0.9729, 0.9414], ["O", "2a", 0.0898, 0.0158, 0.9828], ["O", "2a", 0.2006, 0.8346, 0.5351], ["O", "2a", 0.242, 0.6979, 0.9245], ["O", "2a", 0.3032, 0.3935, 0.9106], ["N", "2a", 0.0511, 0.8024, 0.2613], ["N", "2a", 0.3926, 0.0297, 0.8352]], "relaxed_in": "r²SCAN+rVV10", "starting_structure": "a measured one from the Crystallography Open Database"}, "values": {"mean_charges_e": {"C": 0.62, "H": 0.2, "O": -1.27, "N": -1.24}, "charges_of_unlike_sites_e": {"C1": 0.37, "C2": 1.51, "C3": 0.54, "C4": -0.07, "C5": 1.75, "C6": -0.02, "C7": 0.3, "H1": 0.5, "H2": 0.07, "H3": 0.1, "H4": 0.04, "H5": 0.04, "H6": 0.63, "H7": 0.04, "H8": 0.49, "H9": 0.04, "H10": 0.51, "H11": 0.01, "H12": 0.01, "H13": 0.03, "H14": 0.07, "H15": 0.06, "H16": 0.52, "O1": -1.21, "O2": -1.27, "O3": -1.3, "O4": -1.28, "N1": -1.32, "N2": -1.16}, "mean_basin_volumes_Å3": {"C": 7.5, "H": 5.0, "O": 16.4, "N": 12.7}}, "ground_state": {"method": "r²SCAN+rVV10", "program": "our DFT code", "energy_above_hull_meV_per_atom": 100, "magnetic_order": "none"}, "notes_on_the_results": {"notes": ["The remaining notes are on the crystal's structure and ground state.", "The crystal's relaxation moved far from the starting structure.", "Its volume ends 8% smaller than in the measured structure from which it began. The calculation leaves out thermal and zero-point expansion."]}, "run_times": {"this_property": ["Our DFT code, r²SCAN+rVV10 single point with Bader charges (58 atoms, 90 k-points): 31 s on 16 vCPUs (AMD EPYC)."]}}